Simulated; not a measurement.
{"formula": "Pt12Ga3Sn", "space_group": "P4/mmm", "property": "electric field gradients and quadrupole couplings", "method": {"name": "r²SCAN", "program": "dft", "known_error": "These runs use's own PAW data, which differ from the ground state's."}, "notes": ["The gradients are for atoms at rest. Vzz is the tensor's principal value of largest size. A coupling is the size of eQVzz/h, for the isotope's tabulated quadrupole moment Q (Stone, IAEA, INDC(NDS)-0833, 2021). A site's number counts its element's sites in the structure's order.", "Spin–orbit coupling is left out, which can move the gradients at and beside Pt and Sn. In our tests it moved some heavy elements' by next to nothing, and Bi's in Bi₂Se₃ by over half."], "caution": "Some of these results are doubtful; see the notes after them.", "structure": {"cell": {"a": 3.937, "c": 15.754}, "sites": [["Pt", "1a", 0, 0, 0], ["Pt", "1b", 0, 0, 0.5], ["Pt", "2g", 0, 0, 0.2461], ["Pt", "4i", 0, 0.5, 0.123], ["Pt", "4i", 0, 0.5, 0.3684], ["Ga", "1c", 0.5, 0.5, 0], ["Ga", "2h", 0.5, 0.5, 0.2443], ["Sn", "1d", 0.5, 0.5, 0.5]], "relaxed_in": "r²SCAN", "starting_structure": "a calculated one from the Alexandria database"}, "values": {"sites": {"Pt1": {"Vzz_1e21_V_per_m2": -13.2, "asymmetry": 0.0, "Vzz_axis": "along c"}, "Pt2": {"Vzz_1e21_V_per_m2": -15.9, "asymmetry": 0.0, "Vzz_axis": "along c"}, "Pt3": {"Vzz_1e21_V_per_m2": -12.9, "asymmetry": 0.0, "Vzz_axis": "along c"}, "Pt4": {"Vzz_1e21_V_per_m2": -13.1, "asymmetry": 0.12, "Vzz_axis": "at right angles to c"}, "Pt5": {"Vzz_1e21_V_per_m2": -14.3, "asymmetry": 0.09, "Vzz_axis": "at right angles to c"}, "Ga1": {"Vzz_1e21_V_per_m2": -0.23, "asymmetry": 0.0, "isotope": "69Ga", "quadrupole_coupling_size_MHz": 0.944, "highest_NQR_line_MHz": 0.472}, "Ga2": {"Vzz_1e21_V_per_m2": -0.37, "asymmetry": 0.0, "isotope": "69Ga", "quadrupole_coupling_size_MHz": 1.53, "highest_NQR_line_MHz": 0.766}, "Sn": {"Vzz_1e21_V_per_m2": 3.03, "asymmetry": 0.0}}}, "ground_state": {"method": "r²SCAN", "program": "dft", "energy_above_hull_meV_per_atom": 12, "magnetic_order": "none"}, "notes_on_the_results": {"notes": ["By Löwdin's projections in the DFT code, Pt1's d orbitals hold 8.93 electrons, and dxy + dx²−y² − (dxz + dyz)/2 − dz² is +0.07, with z along the axis of Vzz; Pt2's d orbitals hold 9.06 electrons, and dxy + dx²−y² − (dxz + dyz)/2 − dz² is +0.02, with z along the axis of Vzz; Pt5's d orbitals hold 8.99 electrons, and dxy + dx²−y² − (dxz + dyz)/2 − dz² is +0.05, with z along the axis of Vzz. These counts move charge from anions to cations, so they compare only between sites with like neighbours, and to about 0.03 electron. A positive imbalance makes Vzz more positive, but uneven p orbitals, which aren't counted, often outweigh it.", "The gradient at Pt1, Pt2, Pt3, Pt4 and Pt5 is what is left of large parts that cancel.", "At Ga1, Ga2 and Sn, a coarser mesh of k-points may change the gradient by up to a quarter, or by 0.04 × 10²¹ V/m² where it is small.", "We haven't compared a gradient at Pt1, Pt2, Pt3, Pt4 and Pt5 with measurement, so the known error doesn't cover it."]}, "run_times": {"this_property": ["r²SCAN single point with electric field gradients (16 atoms, 768 k-points): 88 s on 4 vCPUs (Intel Xeon).", "r²SCAN single point with electric field gradients on a coarser k-mesh as a check (16 atoms, 392 k-points): 88 s on 4 vCPUs (Intel Xeon).", "r²SCAN single point (16 atoms, 864 k-points): 57 s on 16 vCPUs (Intel Xeon).", "Together these used 27 vCPU-minutes."]}}